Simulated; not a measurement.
{"formula": "SnTaV3O12", "space_group": "R3c", "property": "Pockels effect", "method": {"name": "r²SCAN perturbation theory for χ⁽²⁾, the Raman tensors, the Born charges and the vibrations at Γ, in a clamped cell at 0 K and at low optical frequency", "program": "The DFT code, with our own scripts for combining those by Veithen, Gonze and Ghosez's formula", "known_error": "In our tests on ten bulk crystals with gaps over 1.5 eV in r²SCAN, a main entry was typically 16% from the measured one and 0.6 to 1.3 times it, but three or four times off against films of AlN and GaN, and other entries were rougher."}, "notes": ["r is in Voigt's notation, with x along a and z along c. Symmetry gives the entries that aren't listed, and all change sign in the inverted crystal.", "Each largest value is over all polarisations of the light and directions of the field. The field's sense, which isn't given, is the one that makes r positive, and its parts' signs follow that.", "A field E changes the refractive index n by −n³rE/2.", "Where a cation has a lone pair, as Pb, Bi and Sn can, r²SCAN can greatly overstate the polar distortion, as it did in PbTiO₃ and Sn₂P₂S₆.", "The values leave out spin–orbit coupling.", "The remaining notes are on the crystal's structure and ground state.", "In our tests on thirteen oxides of pentavalent V, the gap in r²SCAN was from 13% narrower than the measured one to 30% wider, and more often wider."], "values": {"largest_r_pm_per_V": 8.22, "largest_n3r_pm_per_V": 57.4, "largest_n3r_over_the_permittivity_along_the_field_pm_per_V": 3.77, "of_the_largest_r": {"light_polarised": "at θ = 29° from z and φ = −30° from x", "field": "at θ = 30° from z and φ = −30° from x", "electrons_part_pm_per_V": 0.67, "ions_part_pm_per_V": 7.55, "clamped_permittivity_along_the_field": 15.2, "vibrations_that_give_most": [{"frequency_cm-1": 201, "part_pm_per_V": 1.15, "kinetic_energy": "74% on O and 11% on Ta"}, {"frequency_cm-1": 107, "part_pm_per_V": 1.09, "kinetic_energy": "64% on O and 27% on V"}, {"frequency_cm-1": 718, "part_pm_per_V": 1.01, "kinetic_energy": "65% on O and 34% on V"}]}, "r_pm_per_V": {"r33": 8.01, "r51": 4.63, "r13": 4.22, "r22": 0.78}, "electrons_parts_pm_per_V": {"r33": 0.72, "r51": 0.33, "r13": 0.31, "r22": -0.09}, "ions_parts_pm_per_V": {"r33": 7.29, "r51": 4.3, "r13": 3.91, "r22": 0.87}, "refractive_indices_for_light_polarised": {"across c": 1.952, "along c": 1.896}}, "structure": {"cell": {"a": 9.192, "c": 23.598}, "sites": [["Sn", "6a", 0, 0, 0.0003], ["Ta", "6a", 0, 0, 0.2175], ["V", "18b", 0.0515, 0.3867, 0.2743], ["O", "18b", 0.032, 0.1904, 0.2616], ["O", "18b", 0.0389, 0.1976, 0.5501], ["O", "18b", 0.171, 0.473, 0.6177], ["O", "18b", 0.1777, 0.4791, 0.3315]], "relaxed_in": "r²SCAN", "starting_structure": "a guess, made by putting other elements into another crystal's structure, and relaxing or resizing it with learned potentials"}, "ground_state": {"method": "r²SCAN", "program": "dft", "energy_above_hull_meV_per_atom": 0, "magnetic_order": "none"}, "notes_on_the_results": {"notes": ["The electrons' response keeps r²SCAN's own gap, which is about 3.0 eV on its k-mesh, though a mesh can miss the band edges. The cell is clamped, as above its acoustic resonances, so the part that a piezoelectric strain adds is left out.", "The product n³r is largest for about the same light and field as r.", "The ratio of n³r to the clamped permittivity along the field is largest for about the same light and field as r."]}, "run_times": {"this_property": ["r²SCAN DFPT Raman tensors and χ⁽²⁾ with their ground state (34 atoms, 2×2×2 k-mesh, further k-points of its own for the field's response): 3.9 min on 16 vCPUs (Intel Xeon).", "r²SCAN DFPT Γ-point phonons, permittivity and Born charges with their ground state (34 atoms, 16 k-points, further k-points of its own for the field's response): 1.8 min on 16 vCPUs (Intel Xeon).", "Together these used 92 vCPU-minutes."]}}